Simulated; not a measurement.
{"material": "amorphous SiO₂/largely crystalline HfO₂ with an oxide layer of 75% Nd and 25% Sm", "family": "dipole layers between amorphous silica and largely crystalline hafnia", "design": {"dopant": "Sm", "codopant": "Nd", "share": 75}, "added_cations_1e14_per_cm2": {"Nd": 5.44, "Sm": 1.81}, "method": "Learned potentials made this structure. NEP89 quenched the two films, and PET-MAD relaxed them, and then, with every mass set to 25 u, melted the middle of the stack at 5000 K, held it at 3200 K for 4.5 ps, cooled it to 1400 K in 9 ps and then to 100 K, and relaxed it. r²SCAN in our DFT code at 500 eV (PAW, Γ point, dipole correction) then relaxed it for up to 12 steps, towards 0.12 eV/Å. Atoms tagged 0 stayed where the potentials put them, and those tagged 2 moved as one body. The undoped stacks' and crystalline oxides' values were calculated beforehand in our DFT code, with the same PAW files. A threshold shift is the vacuum step of a blank, which is the same stack with a layer of HfO₂, less this stack's. The learned potential is poor for open 4f shells, so it melted La in place of Nd, and only the DFT relaxation tells the two apart. There Nd is trivalent, with its 4f electrons held in the core, so their levels are left out of the gap. The learned potential is poor for open 4f shells, so it melted Y in place of Sm, and only the DFT relaxation tells the two apart. There Sm is trivalent, with its 4f electrons held in the core, so their levels are left out of the gap.", "check_against_measurements": {"summary": "This method missed its check against measured shifts twice. At first, against the stack with no layer, only three of La, Al, Y, Mg and Sc had the right sign, where four were asked. The blank was brought in after that, and Ti, Ta, Sr and three lanthanides were tried, the last with Y standing in for them in the melt. Differences between layers were then 0.32 V off (root mean square), where 0.25 was allowed and predicting no change gives 0.44. Against the blank, ten of the 11 shifts were too negative, and two of the three measured as positive weren't reproduced. The most negative shift was about twice the largest reported for it, and for the four new elements with negative measured shifts, differences were no better than predicting none. So the check supports a large change's direction, and not its size. Most measured doses are unknown, and two values are inferred from abstracts. The other elements, and the gap, thickness and energy, are unchecked.", "properties": {"threshold shift": {"bar": "missed, with differences between layers 0.32 V off, where 0.25 was allowed and predicting no change gives 0.44, and two of three measured positive shifts not reproduced", "least_change_taken_as_resolved": "0.75 V"}}}, "limits": "There is no silicon channel, gate metal or fixed charge, and the layer was put at the interface by hand. The potentials have no explicit long-range electrostatics. PET-MAD's energies favour large dipoles more than r²SCAN's do, so it probably exaggerates differences between layers. The slab's free faces can set its gap. The melt's height is fixed by an assumed volume for each oxide, which the added thickness mostly repeats.", "caution": "Some of these results are doubtful; see the notes after them.", "zero_of_the_shifts": "The blank only adds HfO₂ to HfO₂, which should shift nothing, yet its vacuum step lies 0.26 ± 0.05 V from that of the stack with no layer, for an unknown cause. So the zero of these shifts is unsure by about that much, and those from the blank were mostly more negative than the measured ones.", "cells": 128, "threshold_shift_V": {"mean": -0.48, "standard_error": 0.07}, "added_thickness_angstrom": {"mean": 2.746, "standard_error": 0.023}, "slab_gap_r2SCAN_plus_HSE06_opening_eV": {"mean": 4.969, "standard_error": 0.063}, "energy_per_cation_from_crystalline_oxide_eV": {"mean": -0.356, "standard_error": 0.03}, "single_cells_shifts_V": [-2.2, -0.58, -0.86, 0.01, -0.06, 0.6, -0.05, -2.38, -1.77, -1.06, -1.21, -1.14, -0.33, -0.8, 1.53, 0.9, -0.42, -0.3, 0.39, 0.13, -0.4, 0.14, -0.13, -0.69, -0.78, -0.63, -1.19, -1.51, -1.4, 0.42, -1.42, -1.6, -1.47, 0.02, -0.94, -0.81, -0.09, 0.58, -0.75, -0.28, -1.92, -0.59, -1.34, -0.84, 0.13, -0.02, 0.64, -0.18, -1.74, 1.37, 0.06, -0.89, -1.43, -0.34, -0.44, -0.13, -0.39, -2.32, 1.59, -0.85, -0.47, 0.68, -0.79, -0.49, -0.45, -0.85, -0.28, -1.2, -0.86, 0.19, -0.29, 1.85, -0.13, -0.49, 0.4, -1.06, -0.73, -0.77, -0.93, 0.04, -0.65, 0.17, -1.3, -1.52, -0.85, -0.79, -0.06, -0.33, -1.59, -1.36, 0.04, 0.37, -0.07, -0.63, 0.29, -1.05, -1.49, -0.73, -0.6, -1.49, -1.38, -0.48, 0.09, 0.1, 0.37, -1.05, -0.07, -0.8, -1.29, 0.96, -0.2, -1.19, -1.53, 0.15, 0.76, -0.83, -0.02, 0.0, -0.45, -0.1, -0.87, -0.67, 1.41, 0.29, -1.02, -0.6, -0.72, 0.12], "report": "Means over 128 cells, each ± its standard error. Learned potentials melted, quenched and relaxed them, and r²SCAN relaxed their middles further.\nThreshold shift from the blank: −0.48 ± 0.07 V. Single cells scatter by 0.80 V, with quartiles of −0.96, −0.49 and +0.01 V.\nThat is a dipole of −0.18 ± 0.03 D for each added cation, counted positive where the hafnia's side is positive.\nFrom the stack with no layer, the shift would be −0.21 ± 0.07 V. The check against measurements didn't settle which zero is better.\nFormal ionic charges on the same atoms, with no electronic screening, would give −0.35 ± 0.33 V from the blank.\nIn 4 of the cells, HSE06 at fixed atoms moves the shift by −0.01 ± 0.04 V. That isn't included.\nNo measured shift was compared for Nd.\nNo measured shift was compared for Sm.\nNd: effective coordination number 5.4, with Nd–O bonds of 2.39 Å. Of its oxygens, 46% also bind Si and 56% Hf. Its depths have a standard deviation of 2.0 Å.\nSm: effective coordination number 5.5, with Sm–O bonds of 2.33 Å. Of its oxygens, 43% also bind Si and 55% Hf. Its depths have a standard deviation of 2.0 Å.\nAgainst the stack with no layer, Si–O–Si bridges change by −2.6 ± 0.2 a cell, and oxygens on just one Si by +5.4 ± 0.4. Against the blank, whose HfO₂ itself opens about two bridges, they change by −0.6 ± 0.2 and +1.3 ± 0.4.\nThickness added to the stack with no layer: +2.75 ± 0.02 Å. The melt was held 2.89 Å taller, by an assumed 39.9 Å³ for each added cation with its oxygen, so this thickness mostly repeats an input.\nGap of the whole slab: 4.97 ± 0.06 eV, against 5.09 in the blank. It is r²SCAN's mean of 3.97 eV, plus the 1.00 eV that HSE06 adds in 4 of the cells.\nIn r²SCAN the highest filled state lies 95% on O, with 24% in the two unmelted outer layers. In r²SCAN the lowest empty state lies 48% on O, 35% on Hf, 9% on Nd, 6% on Si, with 52% in the two unmelted outer layers. A state's shares are as our DFT code divides it among the atoms, and another division would give other shares.\nEnergy to take in a cation from Nd₂O₃ (space group 206, relaxed in r²SCAN in VASP) and Sm₂O₃ (space group 206, relaxed in r²SCAN in VASP): −0.36 ± 0.03 eV. It includes what the fast quench leaves in the glass.\nThe learned potential is poor for open 4f shells, so it melted La in place of Nd, and only the DFT relaxation tells the two apart. There Nd is trivalent, with its 4f electrons held in the core, so their levels are left out of the gap.\nThe learned potential is poor for open 4f shells, so it melted Y in place of Sm, and only the DFT relaxation tells the two apart. There Sm is trivalent, with its 4f electrons held in the core, so their levels are left out of the gap.\nr²SCAN's root mean square force on the melted atoms was 0.41 eV/Å before it relaxed them. The largest force left in a cell has a median of 0.11 eV/Å, and is at most 5.63.", "notes_on_the_results": {"known_limit": "Where our DFT code holds a lanthanide's 4f shell in the core, it uses pslibrary's PAW files with an added f projector. That projector was set by agreement with VASP, so a repeat in VASP isn't wholly independent. "}, "run_times": ["melt and quench of 2 cells with the learned potential PET-MAD, 64 runs (164 atoms): 2,916 to 4,838 s each on 4 vCPUs (AMD EPYC, Intel Xeon).", "r²SCAN relaxation in our DFT code, 128 runs (164 atoms): 154 to 1,115 s each on 16 vCPUs (AMD EPYC, Intel Xeon).", "HSE06 single point in our DFT code, 4 runs (164 atoms): 474 to 1,267 s each on 16 vCPUs (AMD EPYC, Intel Xeon)."]}